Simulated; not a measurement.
{"formula": "Y2S3", "space_group": "P2_1/m", "property": "the band gap in LAK, TASK, mTASK or HLE17, semilocal stand-ins for a hybrid", "method": {"name": "a meta-GGA made for gaps, starting from the crystal as relaxed in r²SCAN", "program": "VASP 6.6.1", "settings": {"functional": "HLE17"}, "run_in": "HLE17", "in_general": "Each meta-GGA is self-consistent on the ground state's structure and magnetic order, without spin–orbit coupling. Against measured gaps, our mean signed errors for s–p semiconductors and for insulators over 4.5 eV were: TASK +0.1 and −0.5 eV, mTASK +0.4 and +0.5, LAK −0.2 and −2.4, HLE17 −0.3 and −1.7, and r²SCAN −0.6 and −2.5. All were low for oxides with empty d shells, and TASK averaged −0.7 in oxides and fluorides. VASP gives the levels, and our own scripts find the band edges. Any check in GPAW calls Libxc through a wrapper of our own for LAK and HLE17, and makes some of its PAW files afresh.", "caveats": ["HLE17's authors scaled its exchange and correlation empirically, partly to match semiconductors' measured band gaps, and this crystal may have been among those used."]}, "structure": {"cell": {"a": 10.201, "b": 4.033, "c": 17.646, "beta": 98.63}, "sites": [["Y", "2e", 0.013, 0.25, 0.101], ["Y", "2e", 0.3112, 0.25, 0.4798], ["Y", "2e", 0.3126, 0.25, 0.7796], ["Y", "2e", 0.3757, 0.25, 0.0699], ["Y", "2e", 0.6702, 0.25, 0.7185], ["Y", "2e", 0.9513, 0.25, 0.3852], ["S", "2e", 0.1323, 0.25, 0.9687], ["S", "2e", 0.1816, 0.25, 0.3184], ["S", "2e", 0.2306, 0.25, 0.6273], ["S", "2e", 0.4484, 0.25, 0.9248], ["S", "2e", 0.4928, 0.25, 0.2319], ["S", "2e", 0.5491, 0.25, 0.5757], ["S", "2e", 0.7897, 0.25, 0.8687], ["S", "2e", 0.8619, 0.25, 0.2177], ["S", "2e", 0.8844, 0.25, 0.5327]], "relaxed_in": "r²SCAN", "starting_structure": "a measured one from the Crystallography Open Database"}, "values": {"band_gap_in_HLE17_in_eV": 2.11, "excess_of_the_least_direct_gap_over_the_band_gap_in_HLE17_in_eV": 0}, "notes_on_the_results": {"notes": ["Band gap in HLE17, by VASP, on the structure that r²SCAN gave: 2.11 eV, direct, at Γ.", "Band gap in r²SCAN itself, by our DFT code in the ground state: 1.87 eV, direct, at Γ."]}, "run_times": {"this_calculation": ["VASP, HLE17 ground state and band-edge search (30 atoms, 16 k-points): 26 min on 16 vCPUs (AMD EPYC)."]}}